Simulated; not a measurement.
{"formula": "YAu6Zn6", "space_group": "P6/mmm", "property": "Bader charges", "method": {"name": "r²SCAN, with Bader's analysis of the density", "program": "our DFT code", "known_error": "In our tests on over 100 crystals, our DFT code's and VASP's mean charges of an element differed by 0.01 e in the median, and by about 0.3 e at most, in perchlorates, where our DFT code's match a calculation with all the electrons."}, "notes": ["Sites are numbered by element in the order of the structure's list, and are given only where an element's atoms differ by 0.05 e or more.", "A Bader charge is not an oxidation state: in a salt it's usually smaller, and in an alloy it also counts how the atoms share the space.", "Our own script averages the atoms' charges, and gives any maximum of the density on a bond between two like atoms of a non-metal or metalloid to those atoms.", "Electrons between the atoms, as in an electride, count as an atom's unless the density has a maximum there.", "The values leave out spin–orbit coupling."], "values": {"mean_charges_e": {"Y": 1.86, "Au": -0.72, "Zn": 0.41}, "charges_of_unlike_sites_e": {"Au1": -1.03, "Au2": -0.47, "Au3": -0.67}, "mean_basin_volumes_Å3": {"Y": 14.4, "Au": 21.8, "Zn": 11.9}}, "structure": {"cell": {"a": 5.299, "c": 8.908}, "sites": [["Y", "1a", 0, 0, 0], ["Au", "2c", "1/3", "2/3", 0], ["Au", "2d", "1/3", "2/3", 0.5], ["Au", "2e", 0, 0, 0.3352], ["Zn", "6i", 0.5, 0, 0.2511]], "relaxed_in": "r²SCAN", "starting_structure": "a calculated one from the Alexandria database"}, "ground_state": {"method": "r²SCAN", "program": "our DFT code", "energy_above_hull_meV_per_atom": 0, "magnetic_order": "none"}, "run_times": {"this_property": ["Our DFT code, r²SCAN single point with Bader charges (13 atoms, 600 k-points): 46 s on 4 vCPUs (AMD EPYC)."]}}